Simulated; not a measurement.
{"formula": "KLiIrBr6", "space_group": "P-31c", "property": "a calculation that gave no result", "of": {"calculation": "magnetocrystalline anisotropy", "settings": {"functional": "r2SCAN", "self-consistent": false}}, "method": {"name": "magnetocrystalline anisotropy, for the crystal as relaxed in r²SCAN+rVV10", "program": "dft"}, "notes": ["The remaining notes are on the crystal's structure and ground state.", "The ground state's two gaps alone don't show whether spin–orbit coupling has inverted the bands.", "Without a U, r²SCAN+rVV10 can turn an insulating oxide or halide with moments into a metal.", "The magnetic orders were compared without spin–orbit coupling, which is strong on Ir, and can change which is lowest.", "r²SCAN+rVV10 can give a metal moments that are too large, or that the real one lacks, and can choose the wrong order."], "caution": "The crystal's structure or ground state is in some doubt; see the notes after the results.", "structure": {"cell": {"a": 6.684, "c": 13.982}, "sites": [["K", "2b", 0, 0, 0], ["Li", "2c", "1/3", "2/3", 0.25], ["Ir", "2d", "2/3", "1/3", 0.25], ["Br", "12i", 0.0209, 0.378, 0.6466]], "relaxed_in": "r²SCAN+rVV10", "starting_structure": "a calculated one from the Alexandria database"}, "ground_state": {"method": "r²SCAN+rVV10", "program": "dft", "energy_above_hull_meV_per_atom": 73, "magnetic_order": "ferromagnetic", "kind_of_order_is_decided_in_this_method": false}, "notes_on_the_results": {"notes": ["The anisotropy is not settled, since the spins' response to spin–orbit coupling could not be solved.", "The remaining notes are on the crystal's structure and ground state.", "The magnetic order is undecided, since the lowest states are too close to rank with confidence.", "A distortion to a lower symmetry strains the crystal by up to 1.2% and shifts atoms by up to 0.06 Å, which is averaged out in the structure that is given."]}, "run_times": {"this_calculation": ["r²SCAN single point with force-theorem magnetic anisotropy, stopped by an error (18 atoms, 75 k-points, spin-polarised): 61 s on 16 vCPUs (AMD EPYC)."]}}